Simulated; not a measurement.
{"formula": "C6H10MnN8O", "space_group": "P-1", "property": "orbital make-up of the electronic states", "method": {"name": "r²SCAN+rVV10, with Löwdin's projections of the states", "program": "our DFT code", "known_error": "In our tests on 61 crystals, our DFT code and VASP agreed within 0.05 eV on a centre and 1 point on a share nine times in ten, but another choice of orbitals often changes a share by 10 to 60% of itself, and typically moves a centre by 0.1 eV, or by 0.3 for an early metal's d and 0.7 for a metal's p."}, "notes": ["Our DFT code projects the states on free atoms' orbitals, made orthogonal by Löwdin's method, and our own script averages over energy, so counts and shares are approximate.", "A shell's centre is the mean energy of the middle 80% of its filled states, over all its element's atoms, and its marks are the means around their 10% and 90% points. Its count includes its share of the bonds, so a formally empty shell has one too.", "Energies are from the valence-band top, and states are counted down to −12 eV. A shell may have gaps between its marks, so its centre is a mean and needn't be a level. Weight in a distant band can pull a mark far out, and the centre too.", "The shares of the highest filled and the lowest empty state are means over any states that are degenerate with them. Those within 0.3 eV can differ, since a flatter band nearby can outweigh that state.", "The rest of the states lies in shells that aren't named, such as most elements' outer s, or in no orbital, as between the atoms. Most metals' empty p shells aren't projected on, so their neighbours' counts and shares take in part of that weight.", "The remaining notes are on the crystal's structure and ground state.", "r²SCAN makes azides too stable beside N₂. So an azide can seem stable though the real one would release energy by giving off N₂.", "Without a U, the gap in r²SCAN+rVV10 of a compound with moments on an open d shell can be several times too narrow.", "r²SCAN+rVV10 can choose the wrong magnetic order, or give one to a crystal that really has none."], "caution": "Some of these results are doubtful; see the notes after them.", "values": {"filled_shells": {"Mn 3d": {"electrons_per_atom": 5.2, "centre_eV": -2.11, "lower_mark_eV": -5.2, "upper_mark_eV": -0.3}, "C 2p": {"electrons_per_atom": 2.7, "centre_eV": -6.34, "lower_mark_eV": -9.8, "upper_mark_eV": -3.0}, "O 2p": {"electrons_per_atom": 5.1, "centre_eV": -5.75, "lower_mark_eV": -9.4, "upper_mark_eV": -3.2}, "N 2p": {"electrons_per_atom": 3.3, "centre_eV": -5.62, "lower_mark_eV": -8.8, "upper_mark_eV": -1.7}, "H 1s": {"electrons_per_atom": 0.6, "centre_eV": -6.83, "lower_mark_eV": -10.4, "upper_mark_eV": -4.2}}, "shares_within_0.3_eV_of_the_valence_band_top_percent": {"Mn 3d": 50, "N 2p": 40, "O 2p": 2, "C 2p": 1, "the rest": 6}, "shares_within_0.3_eV_of_the_conduction_band_bottom_percent": {"N 2p": 52, "C 2p": 40, "Mn 3d": 2, "H 1s": 1, "the rest": 4}, "shares_of_the_highest_filled_state_percent": {"N 2p": 50, "Mn 3d": 44, "the rest": 5}, "shares_of_the_lowest_empty_state_percent": {"N 2p": 50, "C 2p": 39, "Mn 3d": 5, "H 1s": 1, "the rest": 4}}, "structure": {"cell": {"a": 7.188, "b": 8.349, "c": 9.165, "alpha": 72.99, "beta": 72.64, "gamma": 88.92}, "sites": [["Mn", "1a", 0, 0, 0], ["Mn", "1e", 0.5, 0.5, 0], ["C", "2i", 0.0532, 0.6594, 0.5782], ["C", "2i", 0.077, 0.4158, 0.2694], ["C", "2i", 0.1701, 0.1496, 0.4726], ["C", "2i", 0.2546, 0.6037, 0.5244], ["C", "2i", 0.2929, 0.2179, 0.3176], ["C", "2i", 0.4087, 0.751, 0.4649], ["O", "2i", 0.1874, 0.9141, 0.1493], ["N", "2i", -0.0008, 0.2112, 0.5243], ["N", "2i", 0.1688, 0.8765, 0.8293], ["N", "2i", 0.1988, 0.2251, 0.8707], ["N", "2i", 0.223, 0.7409, 0.8638], ["N", "2i", 0.2498, 0.3553, 0.2185], ["N", "2i", 0.2785, 0.6056, 0.893], ["N", "2i", 0.3459, 0.2547, 0.8899], ["N", "2i", 0.4954, 0.2895, 0.9069], ["H", "2i", 0.0404, 0.5256, 0.1876], ["H", "2i", 0.1245, 0.8688, 0.2668], ["H", "2i", 0.2091, 0.0449, 0.5581], ["H", "2i", 0.2662, 0.5497, 0.4267], ["H", "2i", 0.2785, 0.5054, 0.6242], ["H", "2i", 0.2987, 0.8467, 0.1228], ["H", "2i", 0.3912, 0.8458, 0.36], ["H", "2i", 0.397, 0.8105, 0.5582], ["H", "2i", 0.4281, 0.1638, 0.2729], ["H", "2i", 0.4447, 0.291, 0.5688]], "relaxed_in": "r²SCAN+rVV10", "starting_structure": "a measured one from the Crystallography Open Database"}, "ground_state": {"method": "r²SCAN+rVV10", "program": "our DFT code", "energy_above_hull_meV_per_atom": 269, "magnetic_order": "ferrimagnetic"}, "notes_on_the_results": {"notes": ["What a shell has below the lowest energy that is counted, as in the 2s bands of N, O and F, is left out, so its count can be short. That limit may run through a band here, so the marks and centres of H 1s may depend on it.", "The remaining notes are on the crystal's structure and ground state.", "Its volume ends 6% smaller than in the measured structure from which it began. The calculation leaves out thermal and zero-point expansion.", "Its opposed Mn moments are equal, as in an antiferromagnet, and it counts as ferrimagnetic only because no symmetry relates their sites."]}, "run_times": {"this_property": ["Our DFT code, r²SCAN+rVV10 single point with density of states (52 atoms, 48 k-points, 392-point k-mesh for the density of states, spin-polarised): 3.8 min on 16 vCPUs (AMD EPYC)."]}}